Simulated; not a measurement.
{"title": "Diffusion of Ni through TaSi₂, by Si vacancies", "series": ["Guests in TaSi₂, on the Si site", "Ni in silicides, on a non-metal's site"], "method": "Plane-wave PAW DFT in our DFT code, in a neutral periodic cell of the ideal crystal, of fixed size, at 0 K, with no zero-point energy or spin–orbit coupling. The learned potential PET-OMat-S 1.0 proposed starting structures, and gives none of the values. r²SCAN relaxed them with quicker settings: a 2×2×2 k-mesh, a smearing of 0.2 eV, coarser grids, larger cores for a host's late metals, and plane waves that fade out around 390 eV. r²SCAN's energies are single points at those structures, on a 5×5×5 mesh (interpolated from a coarser one) with that cutoff at 510 eV and a search for lower electronic and magnetic states, and are extrapolated from a smearing of 0.1 eV to none. PBEsol, RPBE and optB86b-vdW gave single points on the coarse mesh, with spin only where r²SCAN has moments and with those structures stretched to each one's own lattice, and take r²SCAN's correction for the mesh. Tantalum has 13 valence electrons.", "search": "The potential found 33 forms and tried 89 paths between them. r²SCAN then made 21 relaxations, screened the saddles that could matter by single points, and made 10 climbing-image elastic bands, from bent starts. No saddle's vibrations were calculated. The search allows one vacancy, within 5.5 Å of the guest, and at most one host atom on a wrong site, so it leaves out clusters of vacancies. This is diffusion through the perfect lattice, while in a real film grain boundaries are often much faster.", "definitions": "The migration barrier is the highest saddle of the lowest path found on which the guest can travel without end, over the defect's lowest form. The pair has to travel as a whole, so the vacancy must also get round the guest, or leave it and come back. A binding energy is positive where the two attract. The activation energies are the highest saddle over the lone guest on its site, with and without the cost of making the vacancy, and hold at low temperature while few guests are paired. But where a vacancy costs less than the binding energy, most guests on these sites are paired in equilibrium, so the one with equilibrium vacancies counts from the pair, and equals the migration barrier. Clusters aren't allowed for. A guest that prefers another sort of site has to pay that difference too. A removed host atom goes to a reservoir at either of two limits. Each is where the host meets that pure element (body-centred cubic Ta; diamond-cubic Si) or, if that comes first, where the other element's vacancies cost nothing. Each method has its own limits, which are named as in r²SCAN. These are outer bounds, which ignore antisites, the host's other compounds and any that the guest would form. A relaxation volume is by how much the defect would swell the crystal at a fixed shape (which the bulk modulus also assumes), and directions are on the conventional cell's three axes.", "known_errors": "Against measurements, the main method's activation energies with equilibrium vacancies, taken at a pure element's chemical potential or midway between the two and not at these records' narrower limits, were 51% off on average (2.25 eV, and at worst 101% too high, for Mo in MoSi₂) for 10 cases in TiC, ZrC, NbC, NiAl, MoSi₂, TiSi₂, CoSi₂ and TiN, and 9 were too high. That misses our mark for the values. The other functionals erred alike. The cell's size and the search's limits explain a part. The rest, which wasn't tested, is probably that real samples are off stoichiometry, and diffuse by clusters of defects or along boundaries. So diffusion in a real film may be many decades faster. The barrier wasn't checked apart from the other terms. In tests, a final mesh 1.6 times as dense moved 9 barriers by 0.01 eV on average (0.4% of their size, and 0.03 eV at most), and 21 vacancies' formation energies by 0.03 eV on average (1.4% of their size, and 0.13 eV at most). Cells of twice the size moved 14 barriers by 0.09 eV on average (3.0% of their size, and 0.39 eV at most), and 12 vacancies' formation energies by 0.07 eV on average (2.3% of their size, and 0.29 eV at most). VASP in our DFT code's place moved 7 barriers by 0.01 eV on average (0.3% of their size, and 0.02 eV at most), and 4 vacancies' formation energies by 0.01 eV on average (0.3% of their size, and 0.02 eV at most). The search can miss a lower path or form. Of 53 routes that a test searched again, twice as hard and with other potentials, 4 ended with a saddle or a resting form over 0.1 eV lower, and 2 with one that much higher, by up to 23% of the barrier. Binding energies are less sure in proportion. The denser mesh moved 7 of them by 0.03 eV on average (9% of their size, and 0.06 eV at most), and the larger cells moved 10 by 0.04 eV (10%, and 0.14 eV at most).", "host": {"name": "TaSi₂", "structure": "CrSi₂ type", "space_group": "P6_222 (180)", "r²SCAN lattice constants, Å": [4.777, 4.777, 6.556], "r²SCAN bulk modulus, GPa": 196, "supercell": "162 sites, at least 13.11 Å from their images", "formation energy, eV per atom": {"r²SCAN": -0.46, "PBEsol": -0.58, "RPBE": -0.44, "optB86b-vdW": -0.45}, "r²SCAN mean Bader charges, e": {"Ta": 0.94, "Si": -0.47}, "r²SCAN chemical potentials, in eV from the pure elements'": {"Ta-rich": {"Ta": 0.0, "Si": -0.69}, "Si-rich": {"Ta": -1.38, "Si": 0.0}}}, "values": {"migration barrier, eV": {"r²SCAN": 1.02, "PBEsol": 1.09, "RPBE": 0.98, "optB86b-vdW": 1.04}, "vacancy's formation energy, eV": {"against pure Si": {"r²SCAN": 1.99, "PBEsol": 2.32, "RPBE": 1.82, "optB86b-vdW": 1.97}, "Ta-rich": {"r²SCAN": 1.3, "PBEsol": 1.44, "RPBE": 1.15, "optB86b-vdW": 1.29}, "Si-rich": {"r²SCAN": 1.99, "PBEsol": 2.32, "RPBE": 1.82, "optB86b-vdW": 1.97}}, "activation energy with equilibrium vacancies, eV": {"Ta-rich": {"r²SCAN": 2.46, "PBEsol": 2.67, "RPBE": 2.27, "optB86b-vdW": 2.47}, "Si-rich": {"r²SCAN": 3.15, "PBEsol": 3.55, "RPBE": 2.94, "optB86b-vdW": 3.15}}, "binding energy of the lowest pair, eV": {"r²SCAN": -0.14, "PBEsol": -0.14, "RPBE": -0.14, "optB86b-vdW": -0.14}, "activation energy at a fixed concentration of vacancies, eV": {"r²SCAN": 1.16, "PBEsol": 1.23, "RPBE": 1.12, "optB86b-vdW": 1.18}, "r²SCAN binding energy of a pair 5.45 Å apart, eV": -0.14, "the path's highest hop that moves the guest": {"in which": "the guest moves 2.69 Å", "its top over the lowest pair, eV": {"r²SCAN": 1.02, "PBEsol": 1.09, "RPBE": 0.98, "optB86b-vdW": 1.04}}, "directions": "That barrier is for travel along [0 0 1] or any equivalent. A vacancy that goes further than 5.5 Å from the guest wasn't tried, and might open more directions at that barrier.", "migration barrier in all three dimensions (an upper bound), eV": {"r²SCAN": 1.13, "PBEsol": 1.15, "RPBE": 1.06, "optB86b-vdW": 1.07}, "agreement": "r²SCAN, PBEsol, RPBE and optB86b-vdW put the migration barrier from 0.98 to 1.09 eV, a spread of 11% of r²SCAN's value."}, "rates": {"about": "Each is log₁₀ of a rate in s⁻¹, as ν exp(−E/kT) with that functional's energy. ν is 3.1 THz, the frequency in a sine-shaped well of the limiting hop's r²SCAN height, length and mass. That leaves out the entropy and the number of equivalent hops, which can add two or more decades, and an error of 0.1 eV is 0.75 decades at 400 °C.", "one pair's passages over the highest saddle": {"100 °C": {"r²SCAN": -1.3, "PBEsol": -2.3, "RPBE": -0.8, "optB86b-vdW": -1.5}, "400 °C": {"r²SCAN": 4.8, "PBEsol": 4.3, "RPBE": 5.1, "optB86b-vdW": 4.7}, "800 °C": {"r²SCAN": 7.7, "PBEsol": 7.4, "RPBE": 7.9, "optB86b-vdW": 7.6}}}, "the lowest form, in r²SCAN": {"form": "The guest is on a site of Si, 0.03 Å from its centre. Empty site: Si (5.5 Å from the guest).", "guest's nearest atoms' distances, Å": {"Si": [2.45, 2.45, 2.5, 2.64, 2.65, 3.15, 3.17], "Ta": [2.64, 2.65, 2.75, 2.78, 2.84]}, "guest's Bader charge, e": -0.45, "guest's Bader volume, Å³": 12.3, "guest's moment, μB": 0.0, "relaxation volume, Å³": -1.2, "atoms around the guest (x y z from it, Å)": "Si -0.02 -1.26 -2.09; Si -1.11 0.62 2.09; Si -2.17 -1.24 -0.01; Ta 1.23 -0.69 2.24; Si 2.32 -1.26 -0.04; Ta 0.02 1.41 -2.25; Si 0.07 2.65 0.02; Ta -2.37 1.39 -0.02; Ta 0.03 -2.78 0.00; Ta 2.46 1.42 -0.01; Si -1.16 -1.97 2.17; Si -2.29 -0.02 -2.19; Si 1.22 2.12 2.17; Si 2.45 0.00 -2.19"}, "the highest saddle, in r²SCAN": {"on a hop in which": "the guest moves 2.69 Å", "guest's nearest atoms' distances, Å": {"Si": [2.33, 2.33, 2.89, 2.89], "Ta": [2.54, 2.54]}, "guest's Bader charge, e": -0.37, "guest's Bader volume, Å³": 14.8, "guest's moment, μB": 0.0, "relaxation volume, Å³": -0.9, "atoms around the guest (x y z from it, Å)": "Si 0.41 2.01 -1.10; Si 1.53 1.36 1.10; Ta -2.14 0.71 -1.17; Ta 1.68 -1.50 1.17; Si -1.85 -1.95 -1.06; Si -0.76 -2.58 1.07; Ta 2.80 0.67 -1.08; Ta -0.82 2.76 1.08; Ta 0.36 0.65 -3.28; Ta 0.39 0.64 3.28"}, "path": {"about": "Energies here are r²SCAN's with the quicker settings, over form A, which is the lowest with the final ones. These hops can be repeated without end, and each round advances the guest by 2.19 Å along [0 0 1] on average.", "forms": {"A": {"energy, eV": 0.0, "form": "The guest is on a site of Si, 0.03 Å from its centre. Empty site: Si (5.5 Å from the guest)."}, "B": {"energy, eV": 0.09, "form": "The guest is on a site of Si, 0.05 Å from its centre. Empty site: Si (4.8 Å from the guest)."}, "C": {"energy, eV": 0.56, "form": "The guest is on a site of Si, 0.06 Å from its centre. Empty site: Si (2.8 Å from the guest)."}, "D": {"energy, eV": 0.12, "form": "The guest is on a site of Si, 0.1 Å from its centre. Empty site: Si (3.3 Å from the guest)."}, "E": {"energy, eV": 0.25, "form": "The guest is on a site of Si, 0.09 Å from its centre. Empty site: Si (2.6 Å from the guest)."}, "F": {"energy, eV": 0.08, "form": "The guest is on a site of Si, 0.08 Å from its centre. Empty site: Si (3.1 Å from the guest)."}, "G": {"energy, eV": 0.22, "form": "The guest is on a site of Si, 0.01 Å from its centre. Empty site: Si (2.6 Å from the guest)."}}, "hops": [{"from": "A", "to": "B", "in which": "an atom of Si moves 2.43 Å", "top, eV": 0.74}, {"from": "B", "to": "C", "in which": "an atom of Si moves 2.63 Å", "top, eV": 1.03}, {"from": "C", "to": "D", "in which": "an atom of Si moves 2.2 Å", "top, eV": 0.75}, {"from": "D", "to": "E", "in which": "an atom of Si moves 2.42 Å", "top, eV": 0.49}, {"from": "E", "to": "F", "in which": "an atom of Si moves 2.42 Å", "top, eV": 0.48}, {"from": "F", "to": "G", "in which": "an atom of Si moves 2.36 Å", "top, eV": 0.64}, {"from": "G", "to": "F", "in which": "an atom of Si moves 2.36 Å", "top, eV": 0.64}, {"from": "F", "to": "E", "in which": "an atom of Si moves 2.42 Å", "top, eV": 0.48}, {"from": "E", "to": "E", "in which": "the guest moves 2.69 Å", "top, eV": 1.09}, {"from": "E", "to": "D", "in which": "an atom of Si moves 2.42 Å", "top, eV": 0.49}, {"from": "D", "to": "C", "in which": "an atom of Si moves 2.2 Å", "top, eV": 0.75}, {"from": "C", "to": "B", "in which": "an atom of Si moves 2.63 Å", "top, eV": 1.03}, {"from": "B", "to": "A", "in which": "an atom of Si moves 2.43 Å", "top, eV": 0.74}]}, "run_times": ["r²SCAN relaxation of the perfect supercell, in our DFT code (162 atoms): 145 s on 16 vCPUs (AMD EPYC).", "r²SCAN single points at the full cutoff, on the fine mesh with a search for lower electronic states, and on the coarse mesh, in our DFT code, 8 runs (161 to 162 atoms): 436 to 1,156 s each on 32 vCPUs (AMD EPYC, Intel Xeon).", "single points in PBEsol, RPBE, optB86b-vdW, in our DFT code, 4 runs (161 to 162 atoms): 174 to 1,721 s each on 8 vCPUs (AMD EPYC).", "relaxations of a reference crystal or molecule in each functional, in our DFT code, 8 runs (1 to 9 atoms): 5 to 50 s each on 8 vCPUs (AMD EPYC).", "a search for forms and paths with the learned potential PET-OMat-S 1.0, which only proposes structures (161 atoms): 1,066 s on 8 vCPUs (AMD EPYC).", "a stretch of the search for the lowest path, which is many r²SCAN relaxations and elastic bands, in our DFT code, 4 runs (161 atoms): 5 to 3,081 s each on 16 vCPUs (AMD EPYC).", "a search for single sites' forms with the learned potential PET-OMat-S 1.0, which only proposes structures, 2 runs (161 to 162 atoms): 93 to 224 s each on 4 vCPUs (AMD EPYC, Intel Xeon).", "r²SCAN relaxations of one site, in our DFT code, 2 runs (161 to 162 atoms): 358 to 368 s each on 8 vCPUs (AMD EPYC)."]}